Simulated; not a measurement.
{"material": "InAs₀.₅₆₂₅P₀.₄₃₇₅/Cd₀.₅₆₂₅Mg₀.₄₃₇₅S₀.₀₆₂₅Se₀.₉₃₇₅ on InP(110)", "family": "junctions between semiconductors of different families", "design": {"substrate": "InP", "face": "110", "first": "InAs0.5625P0.4375", "second": "Cd0.5625Mg0.4375S0.0625Se0.9375"}, "junction": "InAs₀.₅₆₂₅P₀.₄₃₇₅/Cd₀.₅₆₂₅Mg₀.₄₃₇₅S₀.₀₆₂₅Se₀.₉₃₇₅ on InP(110)", "substrate": "InP", "face": "110", "method": "VASP. Each layer is strained to the substrate's lattice and relaxed in r²SCAN+rVV10. Its band edges are HSE06's, plus the shift that spin–orbit coupling gives the valence edge in r²SCAN. A superlattice of the two, relaxed in r²SCAN, lines them up. An alloy's conduction edge is the centre of its lowest unfolded valley. Its valence edge comes from the centre of its cell's three top levels, split again by the standard three-band formula, with its parents' calculated splitting under this strain and the cell's own strength of spin–orbit coupling.", "check_against_measurements": {"summary": "Against 14 measured junctions between families, the barrier for holes missed by 0.38 eV on average and by up to 0.75. Ten have germanium or its tin alloy as one side, six of them from one laboratory, and all ten steps came out too large in size. Only two join a III–V to a II–VI, and both came out about 0.2 eV too small. The other two, with silicon and copper chloride, came out 0.6 eV too small, and silicon-rich layers were left out of these rules after that was seen. Ten were measured on (001), where the offset depends on the interface's make-up, and all were calculated on (110). Barriers for electrons missed by 0.34 on average, their changes were no better than predicting none, and the gaps weren't scored.", "properties": {"barrier for holes": {"bar": "missed, with values 0.38 eV off on average against a bar of 0.34, though its error in a change is 0.17 where predicting no change has 0.49", "least_change_taken_as_resolved": "0.65 eV"}}, "failed": {"barrier for electrons": "an error in a change of 0.34 eV, against a bar of 0.17 and 0.33 for predicting no change"}}, "limits": "The atoms are at rest and the interfaces abrupt. Each layer is taken as coherent and uniform, whether or not it could be grown so. This method's gaps are mostly too small, by up to about 0.3 eV in cubic III–V compounds, 0.5 in cubic II–VI ones and 0.9 in ZnO, so it can close a narrow gap that is really open. Real interfaces between families mix and dope each other, which is left out. Against the centre of the top levels in cells of 256 atoms, in r²SCAN without spin–orbit coupling, an alloy's valence edge was mostly within 0.04 eV, but up to 0.12 too low in alloys of very unlike anions, whose highest, partly localised level lay up to 0.18 above it. The small cell also mixes the valleys, so the conduction edge can lie 0.3 eV above the cell's lowest level, and is then uncertain by about 0.1.", "definition": "A barrier is the step in energy that a carrier meets in passing from the first layer into the second, as the mean of the superlattice's two interfaces. For electrons it is the second layer's conduction edge less the first's, and for holes the first layer's valence edge less the second's.", "barriers_eV": {"HSE06": {"electrons": 0.336, "holes": 1.119}, "HSE06 with spin–orbit coupling": {"electrons": 0.336, "holes": 1.089}}, "alignment_as_calculated": "of type I, with both carriers in the first layer, though its smaller barrier is near enough to zero for the method's error to change the type", "first_layer": {"material": "InAs0.5625P0.4375", "cell": "one special quasirandom structure of 32 atoms", "unstrained_a_by_Vegards_law_A": 5.998, "mean_strain_in_plane_percent": -1.88, "strain_along_growth_axis_percent": 1.43, "mean_tensile_stress_in_plane_GPa": -2.4, "mean_bond_lengths_A": {"In–As": 2.607, "In–P": 2.541}, "band_gap_eV": {"HSE06": 0.849, "HSE06 with spin–orbit coupling": 0.791}, "HSE06_valleys_above_conduction_edge_eV": {"Γ": [0.0], "L": [1.11, 1.11, 0.8, 0.8], "X": [1.26, 1.26, 1.06], "Δ": [1.33, 1.33, 1.14]}, "splitting_of_top_two_valence_bands_from_its_parents_under_this_strain_eV": 0.103, "small_cells_own_highest_level_above_the_valence_edge_eV": 0.009, "structure_before_relaxing": {"cell_A": [[8.323, 0.0, 0.0], [0.0, 11.77, 0.0], [0.0, 0.0, 8.58]], "symbols": ["In", "As", "In", "As", "In", "P", "In", "As", "In", "As", "In", "As", "In", "P", "In", "P", "In", "As", "In", "As", "In", "As", "In", "P", "In", "As", "In", "P", "In", "P", "In", "P"], "positions_A": [[0.0, 0.0, 1.072], [0.0, 1.471, 3.217], [2.081, 2.942, 3.217], [2.081, 4.414, 1.072], [0.0, 0.0, 5.362], [0.0, 1.471, 7.507], [2.081, 2.942, 7.507], [2.081, 4.414, 5.362], [0.0, 5.885, 1.072], [0.0, 7.356, 3.217], [2.081, 8.828, 3.217], [2.081, 10.299, 1.072], [0.0, 5.885, 5.362], [0.0, 7.356, 7.507], [2.081, 8.828, 7.507], [2.081, 10.299, 5.362], [4.161, 0.0, 1.072], [4.161, 1.471, 3.217], [6.242, 2.942, 3.217], [6.242, 4.414, 1.072], [4.161, 0.0, 5.362], [4.161, 1.471, 7.507], [6.242, 2.942, 7.507], [6.242, 4.414, 5.362], [4.161, 5.885, 1.072], [4.161, 7.356, 3.217], [6.242, 8.828, 3.217], [6.242, 10.299, 1.072], [4.161, 5.885, 5.362], [4.161, 7.356, 7.507], [6.242, 8.828, 7.507], [6.242, 10.299, 5.362]]}, "structure_after_relaxing": {"cell_A": [[8.323, 0.0, 0.0], [0.0, 11.77, 0.0], [0.0, 0.0, 8.603]], "symbols": ["In", "As", "In", "As", "In", "P", "In", "As", "In", "As", "In", "As", "In", "P", "In", "P", "In", "As", "In", "As", "In", "As", "In", "P", "In", "As", "In", "P", "In", "P", "In", "P"], "positions_A": [[-0.046, 0.016, 1.026], [-0.016, 1.423, 3.24], [2.077, 2.959, 3.227], [2.074, 4.408, 1.052], [-0.004, -0.031, 5.424], [-0.018, 1.428, 7.512], [2.038, 2.899, 7.526], [2.076, 4.411, 5.399], [-0.003, 5.963, 1.026], [-0.015, 7.354, 3.24], [2.075, 8.88, 3.278], [2.071, 10.266, 1.055], [-0.044, 5.918, 5.424], [-0.015, 7.372, 7.512], [2.082, 8.802, 7.481], [2.071, 10.274, 5.402], [4.208, -0.02, 1.07], [4.179, 1.432, 3.242], [6.247, 3.009, 3.279], [6.248, 4.402, 1.056], [4.164, -0.068, 5.384], [4.176, 1.43, 7.513], [6.282, 2.949, 7.479], [6.249, 4.412, 5.401], [4.164, 5.953, 1.022], [4.177, 7.356, 3.24], [6.249, 8.926, 3.226], [6.252, 10.265, 1.053], [4.208, 5.907, 5.43], [4.177, 7.37, 7.512], [6.242, 8.849, 7.525], [6.251, 10.267, 5.397]]}}, "second_layer": {"material": "Cd0.5625Mg0.4375S0.0625Se0.9375", "cell": "one special quasirandom structure of 32 atoms", "unstrained_a_by_Vegards_law_A": 6.019, "mean_strain_in_plane_percent": -2.23, "strain_along_growth_axis_percent": 2.29, "mean_tensile_stress_in_plane_GPa": -1.7, "mean_bond_lengths_A": {"Cd–S": 2.554, "Cd–Se": 2.63, "Mg–S": 2.447, "Mg–Se": 2.551}, "band_gap_eV": {"HSE06": 2.304, "HSE06 with spin–orbit coupling": 2.217}, "HSE06_valleys_above_conduction_edge_eV": {"Γ": [0.0], "X": [1.68, 1.67, 1.49], "L": [1.78, 1.78, 1.51, 1.51], "Δ": [1.82, 1.82, 1.65]}, "splitting_of_top_two_valence_bands_from_its_parents_under_this_strain_eV": 0.114, "small_cells_own_highest_level_above_the_valence_edge_eV": 0.022, "structure_before_relaxing": {"cell_A": [[8.323, 0.0, 0.0], [0.0, 11.77, 0.0], [0.0, 0.0, 8.628]], "symbols": ["Cd", "Se", "Cd", "Se", "Mg", "Se", "Cd", "Se", "Cd", "Se", "Cd", "Se", "Cd", "Se", "Mg", "Se", "Cd", "Se", "Cd", "Se", "Mg", "Se", "Mg", "Se", "Cd", "S", "Mg", "Se", "Mg", "Se", "Mg", "Se"], "positions_A": [[0.0, 0.0, 1.078], [0.0, 1.471, 3.235], [2.081, 2.942, 3.235], [2.081, 4.414, 1.078], [0.0, 0.0, 5.392], [0.0, 1.471, 7.549], [2.081, 2.942, 7.549], [2.081, 4.414, 5.392], [0.0, 5.885, 1.078], [0.0, 7.356, 3.235], [2.081, 8.828, 3.235], [2.081, 10.299, 1.078], [0.0, 5.885, 5.392], [0.0, 7.356, 7.549], [2.081, 8.828, 7.549], [2.081, 10.299, 5.392], [4.161, 0.0, 1.078], [4.161, 1.471, 3.235], [6.242, 2.942, 3.235], [6.242, 4.414, 1.078], [4.161, 0.0, 5.392], [4.161, 1.471, 7.549], [6.242, 2.942, 7.549], [6.242, 4.414, 5.392], [4.161, 5.885, 1.078], [4.161, 7.356, 3.235], [6.242, 8.828, 3.235], [6.242, 10.299, 1.078], [4.161, 5.885, 5.392], [4.161, 7.356, 7.549], [6.242, 8.828, 7.549], [6.242, 10.299, 5.392]]}, "structure_after_relaxing": {"cell_A": [[8.323, 0.0, 0.0], [0.0, 11.77, 0.0], [0.0, 0.0, 8.707]], "symbols": ["Cd", "Se", "Cd", "Se", "Mg", "Se", "Cd", "Se", "Cd", "Se", "Cd", "Se", "Cd", "Se", "Mg", "Se", "Cd", "Se", "Cd", "Se", "Mg", "Se", "Mg", "Se", "Cd", "S", "Mg", "Se", "Mg", "Se", "Mg", "Se"], "positions_A": [[-0.019, -0.002, 1.074], [-0.005, 1.373, 3.321], [2.081, 2.96, 3.283], [2.107, 4.412, 1.095], [-0.009, -0.028, 5.459], [-0.05, 1.445, 7.563], [2.1, 2.97, 7.597], [2.145, 4.475, 5.43], [-0.02, 5.941, 1.083], [-0.049, 7.388, 3.274], [2.15, 8.831, 3.295], [2.09, 10.196, 1.04], [-0.03, 5.926, 5.455], [-0.012, 7.423, 7.617], [2.094, 8.828, 7.595], [2.085, 10.292, 5.5], [4.18, 0.012, 1.066], [4.156, 1.356, 3.322], [6.231, 2.966, 3.29], [6.219, 4.348, 1.051], [4.172, -0.03, 5.466], [4.231, 1.431, 7.56], [6.241, 2.987, 7.596], [6.15, 4.42, 5.485], [4.187, 6.025, 1.132], [4.228, 7.354, 3.317], [6.178, 8.825, 3.295], [6.232, 10.14, 1.101], [4.166, 6.018, 5.37], [4.173, 7.374, 7.555], [6.23, 8.875, 7.593], [6.239, 10.249, 5.432]]}}, "superlattice_before_relaxing": {"cell_A": [[8.323, 0.0, 0.0], [0.0, 11.77, 0.0], [0.0, 0.0, 34.621]], "symbols": ["In", "As", "In", "As", "In", "P", "In", "As", "In", "As", "In", "As", "In", "P", "In", "P", "In", "As", "In", "As", "In", "As", "In", "P", "In", "As", "In", "P", "In", "P", "In", "P", "In", "As", "In", "As", "In", "P", "In", "As", "In", "As", "In", "As", "In", "P", "In", "P", "In", "As", "In", "As", "In", "As", "In", "P", "In", "As", "In", "P", "In", "P", "In", "P", "Cd", "Se", "Cd", "Se", "Mg", "Se", "Cd", "Se", "Cd", "Se", "Cd", "Se", "Cd", "Se", "Mg", "Se", "Cd", "Se", "Cd", "Se", "Mg", "Se", "Mg", "Se", "Cd", "S", "Mg", "Se", "Mg", "Se", "Mg", "Se", "Cd", "Se", "Cd", "Se", "Mg", "Se", "Cd", "Se", "Cd", "Se", "Cd", "Se", "Cd", "Se", "Mg", "Se", "Cd", "Se", "Cd", "Se", "Mg", "Se", "Mg", "Se", "Cd", "S", "Mg", "Se", "Mg", "Se", "Mg", "Se"], "positions_A": [[8.276, 0.016, 1.026], [8.306, 1.423, 3.24], [2.077, 2.959, 3.227], [2.074, 4.408, 1.052], [8.319, 11.739, 5.424], [8.304, 1.428, 7.512], [2.038, 2.899, 7.526], [2.076, 4.411, 5.399], [8.319, 5.963, 1.026], [8.307, 7.354, 3.24], [2.075, 8.88, 3.278], [2.071, 10.266, 1.055], [8.278, 5.918, 5.424], [8.308, 7.372, 7.512], [2.082, 8.802, 7.481], [2.071, 10.274, 5.402], [4.208, 11.75, 1.07], [4.179, 1.432, 3.242], [6.247, 3.009, 3.279], [6.248, 4.402, 1.056], [4.164, 11.702, 5.384], [4.176, 1.43, 7.513], [6.282, 2.949, 7.479], [6.249, 4.412, 5.401], [4.164, 5.953, 1.022], [4.177, 7.356, 3.24], [6.249, 8.926, 3.226], [6.252, 10.265, 1.053], [4.208, 5.907, 5.43], [4.177, 7.37, 7.512], [6.242, 8.849, 7.525], [6.251, 10.267, 5.397], [8.276, 0.016, 9.63], [8.306, 1.423, 11.843], [2.077, 2.959, 11.83], [2.074, 4.408, 9.656], [8.319, 11.739, 14.028], [8.304, 1.428, 16.115], [2.038, 2.899, 16.129], [2.076, 4.411, 14.002], [8.319, 5.963, 9.63], [8.307, 7.354, 11.843], [2.075, 8.88, 11.881], [2.071, 10.266, 9.659], [8.278, 5.918, 14.028], [8.308, 7.372, 16.116], [2.082, 8.802, 16.084], [2.071, 10.274, 14.005], [4.208, 11.75, 9.674], [4.179, 1.432, 11.846], [6.247, 3.009, 11.882], [6.248, 4.402, 9.659], [4.164, 11.702, 13.988], [4.176, 1.43, 16.117], [6.282, 2.949, 16.083], [6.249, 4.412, 14.005], [4.164, 5.953, 9.626], [4.177, 7.356, 11.844], [6.249, 8.926, 11.829], [6.252, 10.265, 9.656], [4.208, 5.907, 14.033], [4.177, 7.37, 16.116], [6.242, 8.849, 16.129], [6.251, 10.267, 14.001], [8.304, 11.768, 18.281], [8.318, 1.373, 20.528], [2.081, 2.96, 20.49], [2.107, 4.412, 18.302], [8.314, 11.742, 22.666], [8.272, 1.445, 24.769], [2.1, 2.97, 24.803], [2.145, 4.475, 22.637], [8.303, 5.941, 18.29], [8.274, 7.388, 20.481], [2.15, 8.831, 20.502], [2.09, 10.196, 18.247], [8.292, 5.926, 22.662], [8.311, 7.423, 24.824], [2.094, 8.828, 24.802], [2.085, 10.292, 22.707], [4.18, 0.012, 18.273], [4.156, 1.356, 20.529], [6.231, 2.966, 20.497], [6.219, 4.348, 18.258], [4.172, 11.74, 22.673], [4.231, 1.431, 24.767], [6.241, 2.987, 24.803], [6.15, 4.42, 22.692], [4.187, 6.025, 18.339], [4.228, 7.354, 20.524], [6.178, 8.825, 20.502], [6.232, 10.14, 18.308], [4.166, 6.018, 22.577], [4.173, 7.374, 24.762], [6.23, 8.875, 24.8], [6.239, 10.249, 22.639], [8.304, 11.768, 26.988], [8.318, 1.373, 29.235], [2.081, 2.96, 29.197], [2.107, 4.412, 27.009], [8.314, 11.742, 31.373], [8.272, 1.445, 33.476], [2.1, 2.97, 33.51], [2.145, 4.475, 31.344], [8.303, 5.941, 26.997], [8.274, 7.388, 29.188], [2.15, 8.831, 29.209], [2.09, 10.196, 26.954], [8.292, 5.926, 31.369], [8.311, 7.423, 33.531], [2.094, 8.828, 33.509], [2.085, 10.292, 31.414], [4.18, 0.012, 26.98], [4.156, 1.356, 29.236], [6.231, 2.966, 29.204], [6.219, 4.348, 26.965], [4.172, 11.74, 31.38], [4.231, 1.431, 33.474], [6.241, 2.987, 33.51], [6.15, 4.42, 31.399], [4.187, 6.025, 27.046], [4.228, 7.354, 29.231], [6.178, 8.825, 29.209], [6.232, 10.14, 27.015], [4.166, 6.018, 31.284], [4.173, 7.374, 33.469], [6.23, 8.875, 33.507], [6.239, 10.249, 31.346]]}, "superlattice_after_relaxing": {"cell_A": [[8.323, 0.0, 0.0], [0.0, 11.77, 0.0], [0.0, 0.0, 34.621]], "symbols": ["In", "As", "In", "As", "In", "P", "In", "As", "In", "As", "In", "As", "In", "P", "In", "P", "In", "As", "In", "As", "In", "As", "In", "P", "In", "As", "In", "P", "In", "P", "In", "P", "In", "As", "In", "As", "In", "P", "In", "As", "In", "As", "In", "As", "In", "P", "In", "P", "In", "As", "In", "As", "In", "As", "In", "P", "In", "As", "In", "P", "In", "P", "In", "P", "Cd", "Se", "Cd", "Se", "Mg", "Se", "Cd", "Se", "Cd", "Se", "Cd", "Se", "Cd", "Se", "Mg", "Se", "Cd", "Se", "Cd", "Se", "Mg", "Se", "Mg", "Se", "Cd", "S", "Mg", "Se", "Mg", "Se", "Mg", "Se", "Cd", "Se", "Cd", "Se", "Mg", "Se", "Cd", "Se", "Cd", "Se", "Cd", "Se", "Cd", "Se", "Mg", "Se", "Cd", "Se", "Cd", "Se", "Mg", "Se", "Mg", "Se", "Cd", "S", "Mg", "Se", "Mg", "Se", "Mg", "Se"], "positions_A": [[8.282, -0.021, 1.122], [8.302, 1.513, 3.242], [2.077, 3.042, 3.214], [2.08, 4.445, 1.021], [8.321, 11.822, 5.424], [8.307, 1.511, 7.515], [2.039, 2.984, 7.529], [2.074, 4.487, 5.397], [8.293, 5.922, 1.157], [8.305, 7.453, 3.26], [2.078, 8.983, 3.251], [2.085, 10.28, 0.991], [8.279, 6.0, 5.432], [8.308, 7.456, 7.516], [2.083, 8.883, 7.478], [2.071, 10.351, 5.397], [4.203, 11.754, 1.131], [4.182, 1.523, 3.234], [6.246, 3.109, 3.263], [6.243, 4.371, 0.978], [4.162, 11.784, 5.374], [4.175, 1.512, 7.508], [6.282, 3.029, 7.48], [6.251, 4.492, 5.401], [4.191, 5.925, 1.132], [4.179, 7.449, 3.253], [6.245, 9.028, 3.217], [6.238, 10.29, 1.016], [4.206, 5.984, 5.434], [4.177, 7.45, 7.517], [6.24, 8.929, 7.523], [6.251, 10.351, 5.4], [8.277, 0.094, 9.629], [8.307, 1.5, 11.846], [2.079, 3.032, 11.833], [2.077, 4.491, 9.664], [8.323, 11.847, 14.053], [8.311, 1.492, 16.162], [2.05, 2.93, 16.092], [2.077, 4.487, 14.007], [8.32, 6.044, 9.627], [8.308, 7.44, 11.835], [2.077, 8.966, 11.886], [2.074, 10.347, 9.66], [8.283, 5.995, 14.012], [8.317, 7.41, 16.103], [2.086, 8.808, 16.001], [2.073, 10.375, 14.009], [4.209, 11.831, 9.669], [4.181, 1.508, 11.846], [6.248, 3.086, 11.886], [6.248, 4.484, 9.664], [4.163, 11.813, 14.013], [4.176, 1.472, 16.182], [6.275, 2.966, 16.037], [6.25, 4.493, 14.013], [4.166, 6.037, 9.634], [4.179, 7.438, 11.856], [6.248, 9.014, 11.829], [6.252, 10.347, 9.654], [4.205, 5.983, 14.047], [4.17, 7.401, 16.147], [6.239, 8.825, 16.005], [6.252, 10.375, 13.994], [8.3, 11.801, 18.212], [8.321, 1.287, 20.545], [2.078, 2.88, 20.496], [2.093, 4.375, 18.317], [8.303, 11.653, 22.669], [8.268, 1.361, 24.765], [2.096, 2.891, 24.792], [2.15, 4.406, 22.635], [8.318, 5.992, 18.176], [8.265, 7.301, 20.474], [2.141, 8.735, 20.525], [2.072, 10.161, 18.286], [8.296, 5.856, 22.665], [8.315, 7.364, 24.825], [2.099, 8.764, 24.801], [2.087, 10.226, 22.712], [4.188, -0.021, 18.282], [4.16, 1.286, 20.57], [6.242, 2.884, 20.508], [6.237, 4.354, 18.304], [4.18, 11.662, 22.691], [4.23, 1.353, 24.777], [6.24, 2.895, 24.808], [6.162, 4.338, 22.708], [4.175, 6.042, 18.275], [4.223, 7.265, 20.544], [6.169, 8.725, 20.512], [6.256, 10.106, 18.34], [4.182, 5.923, 22.588], [4.166, 7.299, 24.758], [6.22, 8.789, 24.798], [6.234, 10.163, 22.639], [8.297, 11.687, 26.982], [8.318, 1.293, 29.234], [2.078, 2.888, 29.183], [2.101, 4.338, 26.997], [8.302, 11.637, 31.347], [8.276, 1.362, 33.441], [2.091, 2.944, 33.538], [2.151, 4.405, 31.327], [8.302, 5.878, 26.997], [8.26, 7.314, 29.201], [2.143, 8.75, 29.194], [2.09, 10.124, 26.949], [8.299, 5.854, 31.389], [8.302, 7.391, 33.554], [2.1, 8.797, 33.512], [2.086, 10.215, 31.392], [4.183, -0.064, 26.989], [4.159, 1.287, 29.242], [6.237, 2.895, 29.188], [6.223, 4.276, 26.951], [4.176, 11.654, 31.363], [4.214, 1.354, 33.459], [6.239, 2.896, 33.483], [6.159, 4.344, 31.387], [4.185, 5.947, 27.04], [4.223, 7.272, 29.232], [6.162, 8.744, 29.201], [6.228, 10.055, 27.012], [4.178, 5.929, 31.276], [4.181, 7.327, 33.456], [6.219, 8.872, 33.561], [6.23, 10.157, 31.338]]}, "run_times": ["r²SCAN+rVV10 relaxation of a strained layer in VASP, 2 runs (32 atoms): 1,775 to 1,829 s each on 16 vCPUs (AMD EPYC, Intel Xeon).", "r²SCAN and HSE06 levels of a strained layer in VASP, 2 runs (32 atoms): 1,360 to 2,393 s each on 16 vCPUs (AMD EPYC).", "r²SCAN levels of a strained layer, without and with spin–orbit coupling, in VASP, 2 runs (32 atoms): 503 to 882 s each on 16 vCPUs (AMD EPYC).", "r²SCAN relaxation of the superlattice in VASP (128 atoms): 5,046 s on 60 vCPUs (AMD EPYC)."]}